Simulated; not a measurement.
{"formula": "TlAsSe2", "space_group": "P2_1/c", "property": "relaxed structure and ground state", "method": {"name": "r²SCAN", "program": "dft", "spin_orbit_shift_from": {"band gap": "r²SCAN+SOC", "formation energy": "r²SCAN+SOC"}, "in_general": "The crystal is relaxed with density functional theory in a plane-wave PAW code, using r²SCAN, a meta-GGA functional, with spin. DFT starts from a learned potential's guess (PET-MAD or PET-OMat) where that lies near the starting structure, and from the starting structure too where the guess goes far. A few collinear magnetic orders are tried wherever a moment survives, and the relaxation keeps the starting symmetry unless such an order lowers it. All this is at 0 K, for perfectly ordered crystals, without zero-point energy, spin–orbit coupling, a Hubbard U or long-range dispersion forces."}, "structure": {"cell": {"a": 6.363, "b": 24.209, "c": 12.725, "beta": 108.54}, "sites": [["Tl", "4e", 0.059, 0.1782, 0.2753], ["Tl", "4e", 0.1324, 0.5657, 0.6069], ["Tl", "4e", 0.1562, 0.0809, 0.6222], ["Tl", "4e", 0.3227, 0.1693, 0.9991], ["As", "4e", 0.2152, 0.7139, 0.0062], ["As", "4e", 0.3513, 0.688, 0.7501], ["As", "4e", 0.4074, 0.5503, 0.3502], ["As", "4e", 0.4261, 0.0538, 0.3965], ["Se", "4e", -0.0179, 0.6905, 0.7539], ["Se", "4e", 0.1543, 0.6909, 0.4774], ["Se", "4e", 0.2215, 0.0595, 0.1631], ["Se", "4e", 0.2293, 0.5603, 0.1463], ["Se", "4e", 0.3498, 0.0454, 0.8677], ["Se", "4e", 0.3488, 0.5433, 0.8913], ["Se", "4e", 0.4514, 0.196, 0.5482], ["Se", "4e", 0.4275, 0.7167, 0.2112]], "relaxed_in": "r²SCAN", "starting_structure": "a measured one from the Crystallography Open Database", "before_relaxation": {"space_group": "P2_1/c", "cell": {"a": 6.243, "b": 23.633, "c": 12.356, "beta": 106.66}, "sites": [["Tl", "4e", 0.0498, 0.1782, 0.2779], ["Tl", "4e", 0.1452, 0.5642, 0.6038], ["Tl", "4e", 0.152, 0.0743, 0.6166], ["Tl", "4e", 0.3366, 0.1716, 0.9951], ["As", "4e", 0.2152, 0.7027, 0.0051], ["As", "4e", 0.3765, 0.6894, 0.7474], ["As", "4e", 0.4101, 0.554, 0.3598], ["As", "4e", 0.4202, 0.0562, 0.3914], ["Se", "4e", 0.0105, 0.6903, 0.7627], ["Se", "4e", 0.1473, 0.6957, 0.4812], ["Se", "4e", 0.2256, 0.065, 0.1639], ["Se", "4e", 0.2292, 0.5674, 0.1479], ["Se", "4e", 0.3398, 0.0442, 0.8714], ["Se", "4e", 0.345, 0.5416, 0.885], ["Se", "4e", 0.4364, 0.1938, 0.5487], ["Se", "4e", 0.4432, 0.7148, 0.2196]]}}, "values": {"volume_Å3_per_atom": 29.04, "density_g_per_cm3": 6.25, "formation_energy_eV_per_atom": -0.291, "cohesive_energy_eV_per_atom": 2.79, "band_gap_eV": 1.3, "least_direct_gap_eV": 1.3, "formation_energy_with_spin_orbit_eV_per_atom": -0.256, "band_gap_with_spin_orbit_eV": 1.25, "magnetic_order": "none"}, "measured": ["Measured at an unlisted temperature: a = 6.243 Å, b = 23.633 Å, c = 12.356 Å and β = 106.66° (Wacker and Kutoglu, Zeitschrift für Kristallographie - New Crystal Structures, 2003; COD 8100311). The relaxed volume is 6.4% larger. In the measured cell, the relaxed fractional coordinates put every atom within 0.27 Å of its measured place."], "notes_on_the_results": {"notes": ["Relaxed TlAsSe₂: space group P2_1/c, 64 atoms in the primitive cell, 29.04 Å³ per atom, 6.25 g/cm³", "Neighbours: Tl1 and Tl3 have 7 Se at 3.08 to 3.70 Å. Tl2 has 6 Se at 3.12 to 3.48 Å, 1 As at 3.52 Å and 1 Tl at 3.74 Å [1 more Se at 3.83 Å]. Tl4 has 7 Se at 3.19 to 3.70 Å and 1 Tl at 3.74 Å. As1 and As3 have 3 Se at 2.35 to 2.53 Å [AsSe₃ trigonal pyramid]. As2 has 3 Se (1 at 2.37, 1 at 2.44 and 1 at 2.48 Å) and 1 Tl at 3.52 Å. As4 has 4 Se at 2.40 to 2.84 Å. Se1 has 1 As at 2.37 Å and 3 Tl (1 at 3.20, 1 at 3.23 and 1 at 3.34 Å). Se2 and Se5 have 1 As at 2.35 to 2.37 Å and 4 Tl at 3.08 to 3.47 Å. Se3 has 2 As at 2.43 and 2.84 Å and 4 Tl at 3.12 to 3.56 Å. Se4, Se6, Se7 and Se8 have 2 As at 2.40 to 2.64 Å (92 to 99° apart) and 3 Tl at 3.29 to 3.70 Å.", "DFT ends in this structure both from the starting structure and from a learned potential's guess.", "Formation energy: −0.291 eV per atom, from hcp Tl (space group P6_3/mmc), black As (space group Cmce, not its usual form) and trigonal Se (space group P3_121).", "Magnetism: no moments survive from a start with parallel spins.", "Band gap (r²SCAN): 1.30 eV, direct, at a point near k = (0.5, 0.18, 0). Here k is in the reciprocal axes of the conventional cell.", "Band gap in r²SCAN, with spin–orbit coupling: 1.25 eV, against 1.30 eV without it. With it the gap is direct, or nearly so.", "In r²SCAN the coupling raises the formation energy by 0.035 eV per atom, to −0.256."]}, "run_times": {"this_calculation": ["The learned potential PET-MAD, first guess at the structure, which DFT may not use (64 atoms): 17 s on 4 vCPUs (Intel Xeon).", "r²SCAN single point, 3 runs (64 atoms): from 40 s (6 k-points) to 53 s (8 k-points, spin-polarised) on 16 vCPUs, summing to 2.4 min.", "r²SCAN relaxation, 4 runs (64 atoms): from 72 s (6 k-points, 6 steps) to 4.1 min (24 k-points, 8 steps) on 16 vCPUs, summing to 12 min.", "r²SCAN single point with band energies, 4 runs (64 atoms, 8 k-points): from 32 s (bands at 1 k-point) to 7.2 min (bands at 34 k-points) on 16 vCPUs, summing to 11 min.", "r²SCAN+SOC single point with band energies (64 atoms, 6 k-points, bands at 13 k-points): 3.6 min on 16 vCPUs (AMD EPYC).", "Together these used 7.6 vCPU-hours."]}}